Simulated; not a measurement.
{"formula": "SrY4S6", "space_group": "Cmcm", "property": "electric field gradients and quadrupole couplings", "method": {"name": "r²SCAN", "program": "dft", "known_error": "In our tests on 74 crystals, 83 quadrupole couplings of various elements lay typically 10% from the measured ones, and within 25% four times in five, though small ones can be far off."}, "notes": ["The gradients are for atoms at rest. Vzz is the tensor's principal value of largest size. A coupling is the size of eQVzz/h, for the isotope's tabulated quadrupole moment Q (Stone, IAEA, INDC(NDS)-0833, 2021). A site's number counts its element's sites in the structure's order."], "caution": "Some of these results are doubtful; see the notes after them.", "values": {"sites": {"Sr": {"Vzz_1e21_V_per_m2": 6.21, "asymmetry": 0.32, "isotope": "87Sr", "quadrupole_coupling_size_MHz": 45.8, "highest_NQR_line_MHz": 7.57}, "Y1": {"Vzz_1e21_V_per_m2": -0.7, "asymmetry": 0.45}, "Y2": {"Vzz_1e21_V_per_m2": -3.5, "asymmetry": 0.11}, "S1": {"Vzz_1e21_V_per_m2": 0.94, "asymmetry": 0.41, "Vzz_axis": "at 67° to its shortest bond (to Y)", "isotope": "33S", "quadrupole_coupling_size_MHz": 1.57, "highest_NQR_line_MHz": 0.808}, "S2": {"Vzz_1e21_V_per_m2": -1.9, "asymmetry": 0.62, "Vzz_axis": "along a", "isotope": "33S", "quadrupole_coupling_size_MHz": 3.19, "highest_NQR_line_MHz": 1.7}, "S3": {"Vzz_1e21_V_per_m2": 0.38, "asymmetry": 0.44, "Vzz_axis": "along a", "isotope": "33S", "quadrupole_coupling_size_MHz": 0.639, "highest_NQR_line_MHz": 0.33}, "S4": {"Vzz_1e21_V_per_m2": -1.41, "asymmetry": 0.22, "Vzz_axis": "at 14° to its shortest bond (to Y)", "isotope": "33S", "quadrupole_coupling_size_MHz": 2.37, "highest_NQR_line_MHz": 1.19}}}, "structure": {"cell": {"a": 3.938, "b": 12.959, "c": 20.168}, "sites": [["Sr", "4c", 0, 0.1577, 0.25], ["Y", "8f", 0, 0.0946, 0.6291], ["Y", "8f", 0, 0.3629, 0.5406], ["S", "4a", 0, 0, 0], ["S", "4c", 0, 0.8239, 0.25], ["S", "8f", 0, 0.2705, 0.0853], ["S", "8f", 0, 0.4573, 0.6604]], "relaxed_in": "r²SCAN", "starting_structure": "a calculated one from the Alexandria database"}, "ground_state": {"method": "r²SCAN", "program": "dft", "energy_above_hull_meV_per_atom": 21, "magnetic_order": "none"}, "notes_on_the_results": {"notes": ["At S1, a coarser mesh of k-points changes the gradient by 6%.", "At S3, a coarser mesh of k-points changes the gradient by 10%.", "By Löwdin's projections, S1's p orbital along the axis of Vzz holds 1.59 electrons, and the two across it 1.59 each on average; S2's p orbital along the axis of Vzz holds 1.65 electrons, and the two across it 1.59 each on average; S4's p orbital along the axis of Vzz holds 1.61 electrons, and the two across it 1.60 each on average. These counts move charge from anions to cations, so they compare only between sites with like neighbours, and to about 0.03 electron. In our tests an imbalance of under 0.2 electron followed the gradient poorly.", "At Sr, Y1 and Y2, a coarser mesh of k-points may change the gradient by up to a quarter, or by 0.04 × 10²¹ V/m² where it is small."]}, "run_times": {"this_property": ["r²SCAN single point with electric field gradients, 2 runs (22 atoms): 14 s (216 k-points) and 24 s (384 k-points) on 16 vCPUs (AMD EPYC).", "r²SCAN single point (22 atoms, 216 k-points): 30 s on 16 vCPUs (AMD EPYC).", "Together these used 18 vCPU-minutes."]}}